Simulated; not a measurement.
{"formula": "Bi4SnTe7", "space_group": "P-3m1", "property": "Seebeck coefficient against doping and temperature", "of": {"carriers": "electrons"}, "method": {"name": "Boltzmann equation at a constant relaxation time, on HSE06's bands with spin–orbit coupling, as our own script fitted them to its levels and r²SCAN's", "program": "The DFT code and BoltzTraP2 26.3.1", "known_error": "In our tests on five undoped semimetals at 300 K, it had the wrong sign in two, and missed the measured coefficients by 8 to 79 μV/K, while it gave another, Fe₂VAl, a false gap of about 1 eV. In later tests with the DFT code on ScAs and WSi₂, whose bands overlap by over 1 eV, it had the right signs, and missed their small coefficients by up to 7 μV/K. In our tests on 16 doped crystals with gaps under 1 eV in r²SCAN, it missed 66 measured coefficients by 20 μV/K in the median, and nine in ten by under 70. Our checks add no k-points between the lines that a note describes, so a value can occasionally be off by several times what they show, above all where many bands cross near an edge, as in a supercell."}, "notes": ["Each mass is that of one parabolic band with as many electrons and the same conductivity or Seebeck coefficient. Those are of the electrons alone, and count the undoped crystal's own among them.", "While one sign of carrier conducts, the coefficient depends on how the relaxation time changes with energy, and not on its length. The second set of values has scattering in proportion to the density of states, which in doped crystals missed measurements by more, nearly always falling short, and sometimes had the wrong sign.", "Doping only moves the Fermi level in the static crystal's bands, which is crude at 10²¹ per cm³. Phonon drag and polarons are left out, and whether the crystal can be so doped or so heated isn't calculated.", "The remaining notes are on the crystal's structure and ground state.", "Without spin–orbit coupling, the gap in r²SCAN+rVV10 of a compound of Pb, Bi or Po can be far wider than the real one, as it is in PbTe and Bi₂Te₃.", "With spin–orbit coupling a gap in r²SCAN+rVV10 is usually too narrow, so it needn't be nearer the real one than the gap without."], "caution": "Some of these results are doubtful; see the notes after them.", "values": {"net_doping_per_cm3": [1e+18, 1e+19, 1e+20, 1e+21], "seebeck_coefficient_microvolt_per_K": {"300 K": [36, -116, -52, null], "600 K": [11, -28, -90, null], "900 K": [-21, -34, -95, null]}, "seebeck_coefficient_with_scattering_by_density_of_states_microvolt_per_K": {"300 K": [-116, -91, -27, null], "600 K": [-84, -84, -52, null], "900 K": [-83, -83, -64, null]}, "seebeck_coefficient_by_axis_microvolt_per_K": {"a": {"300 K": [0, -123, -52, null], "600 K": [-18, -53, -90, null], "900 K": [-44, -55, -98, null]}, "c": {"300 K": [354, 128, -63, null], "600 K": [265, 255, -91, null], "900 K": [196, 187, -29, null]}}, "conductivity_over_relaxation_time_1e18_per_ohm_m_s": {"300 K": [0.8, 1.4, 8.4, null], "600 K": [3.1, 3.2, 8.2, null], "900 K": [5.8, 5.9, 8.8, null]}, "conductivity_over_relaxation_time_by_axis_1e18_per_ohm_m_s": {"a": {"300 K": [1.1, 2.1, 12, null], "600 K": [4.2, 4.5, 12, null], "900 K": [7.9, 8.1, 13, null]}, "c": {"300 K": [0.24, 0.11, 0.49, null], "600 K": [0.95, 0.77, 0.61, null], "900 K": [1.7, 1.5, 1.2, null]}}, "undoped_seebeck_coefficient_microvolt_per_K": {"300 K": 77, "600 K": 15, "900 K": -20}, "undoped_seebeck_coefficient_with_scattering_by_density_of_states_microvolt_per_K": {"300 K": -106, "600 K": -84, "900 K": -83}, "undoped_seebeck_coefficient_by_axis_microvolt_per_K": {"a": {"300 K": 39, "600 K": -14, "900 K": -43}, "c": {"300 K": 353, "600 K": 266, "900 K": 197}}, "undoped_conductivity_over_relaxation_time_1e18_per_ohm_m_s": {"300 K": 0.8, "600 K": 3.1, "900 K": 5.8}, "undoped_conductivity_over_relaxation_time_by_axis_1e18_per_ohm_m_s": {"a": {"300 K": 1.1, "600 K": 4.2, "900 K": 7.9}, "c": {"300 K": 0.29, "600 K": 0.98, "900 K": 1.7}}, "undoped_carriers_of_each_sign_per_cm3": {"300 K": 2.9e+18, "600 K": 1.8e+19, "900 K": 4.6e+19}, "fermi_level_above_the_conduction_band_bottom_eV": {"300 K": [-0.01, 0.03, 0.19, null], "600 K": [0.02, 0.04, 0.17, null], "900 K": [0.06, 0.07, 0.16, null]}, "conductivity_mass_in_electron_masses": {"300 K": [0.21, 0.22, 0.33, null], "600 K": [0.28, 0.28, 0.35, null], "900 K": [0.34, 0.34, 0.38, null]}, "seebeck_mass_in_electron_masses": {"300 K": [0.29, 0.29, 0.38, null], "600 K": [0.33, 0.34, 0.37, null], "900 K": [0.36, 0.36, 0.38, null]}, "highest_power_factor_over_relaxation_time_1e10_W_per_m_K2_s": {"300 K": 2.7, "600 K": 7.4, "900 K": 17}, "doping_at_that_power_factor_per_cm3": {"300 K": 3e+19, "600 K": 6e+20, "900 K": 6e+20}, "seebeck_coefficient_at_that_power_factor_microvolt_per_K": {"300 K": -89, "600 K": -52, "900 K": -76}, "with_a_coefficient_of_at_least_100_microvolt_per_K": {"highest_power_factor_over_relaxation_time_1e10_W_per_m_K2_s": {"300 K": 2.7, "600 K": 5.7}, "doping_at_that_power_factor_per_cm3": {"300 K": 2e+19, "600 K": 6e+19}, "seebeck_coefficient_at_that_power_factor_microvolt_per_K": {"300 K": -101, "600 K": -100}}, "gap_of_these_bands_eV": 0.06}, "structure": {"cell": {"a": 4.407, "c": 24.574}, "sites": [["Bi", "2d", "1/3", "2/3", 0.159], ["Bi", "2d", "1/3", "2/3", 0.4172], ["Sn", "1a", 0, 0, 0], ["Te", "1b", 0, 0, 0.5], ["Te", "2c", 0, 0, 0.2281], ["Te", "2d", "1/3", "2/3", 0.6523], ["Te", "2d", "1/3", "2/3", 0.9246]], "relaxed_in": "r²SCAN+rVV10", "starting_structure": "a calculated one from the Materials Project"}, "ground_state": {"method": "r²SCAN+rVV10", "program": "dft", "energy_above_hull_meV_per_atom": 1, "magnetic_order": "none"}, "notes_on_the_results": {"notes": ["The bands are r²SCAN's, corrected by a fit to HSE06's own levels at 34 k-points. Near the edges the fit misses a point that is left out of it by about 5 meV, on average.", "The bands have a gap of 0.06 eV. A narrow gap or an overlap can change much with the method, and these results with it. HSE06 was made self-consistent on a thin k-mesh, which can widen a narrow gap by about 0.05 eV.", "The sums count the calculated bands' states within 1.2 eV of the band edges, with BoltzTraP2's limit on the Fermi function's argument (fd._FD_XMAX) set to 60. For the second set, our script finds the mean squared velocity at each energy in bins of 0.005 meV, on up to eight randomly shifted k-meshes.", "BoltzTraP2 interpolated the bands from 961 k-points that symmetry leaves distinct, and misses further points near the edges by about 1 meV. The crystal's lattice planes lie up to 24.6 Å apart, so each k-point near a band edge was put on a line of 16 across the zone, at right angles to those planes. As a check, the sums were repeated with lines of half as many, and with a Fourier series that is smoother from one line to the next, and on a coarser mesh of the interpolated bands, each time with other random shifts. That changes the given tables of Seebeck coefficients and conductivities by 4% or less, with a coefficient's size taken as at least 86 μV/K and at most 500.", "The undoped crystal's own electrons and holes change the coefficient by 10 μV/K or more up to 10¹⁹ per cm³ at 300 K, up to 10¹⁹ at 600 K and up to 10²⁰ at 900 K, and the second set's often at heavier doping and lower temperature too. Those values, of which some even have their sign reversed, hang on the gap, and on giving electrons and holes the same relaxation time.", "The undoped values hang on the gap, and the coefficient above all on the assumption that electrons and holes have the same relaxation time. At 300 and 600 K the two sets disagree even in its sign, so the bands alone don't settle it.", "A null Seebeck coefficient at one doping is where the Fermi level would lie over 0.5 eV beyond the gap, which wasn't calculated.", "The values without an axis are for grains of all orientations side by side. It can conduct under 5% as well along c as it does at best, so the coefficient there is of little use, and a few carriers of the other sign can set it.", "The highest power factor is sought among the dopings of 10¹⁷ to 10²¹ per cm³ that give the coefficient the carriers' own sign, and leave the Fermi level within 0.5 eV of the gap. At 600 and 900 K it is still rising at one of those limits. At 300, 600 and 900 K its coefficient is under 100 μV/K in size, so the carriers' own conduction of heat would leave a poor thermoelectric."]}, "run_times": {"this_property": ["r²SCAN single point, 2 runs (12 atoms): 9 s (25 k-points) and 14 s (144 k-points) on 4 vCPUs (AMD EPYC).", "r²SCAN single point with band energies (12 atoms, 98 k-points, bands at 39 k-points): 11 s on 16 vCPUs (AMD EPYC).", "r²SCAN single point with band energies (12 atoms, 98 k-points, bands at 3 k-points): 14 s on 4 vCPUs (AMD EPYC).", "r²SCAN+SOC single point with band energies, 17 runs (12 atoms, 98 k-points): from 19 s (bands at 4 k-points) to 3.8 min (bands at 75 k-points) on 16 vCPUs, summing to 27 min.", "Gaussian-process model of a hybrid's correction to the bands, 3 runs: 1 to 2 s each on 4 vCPUs (AMD EPYC), summing to 4 s.", "HSE06+SOC single point with band energies, 5 runs (12 atoms, 16 k-points, bands at 6 k-points, light settings): 4.6 to 5.5 min each on 32 vCPUs (AMD EPYC), summing to 25 min.", "BoltzTraP2, band interpolation and Boltzmann transport, 4 runs (12 atoms, 11 bands): from 27 s (485 irreducible k-points) to 70 s (961 irreducible k-points) on 4 vCPUs (AMD EPYC), summing to 3.5 min.", "Together these used 21 vCPU-hours."]}}